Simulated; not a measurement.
{"title": "AlF₃ leaving (*F)(*O)(*OH)₂AlF₂, on bare amorphous Al₂O₃ (after 3 HF)", "sort": "desorption of a product", "process": "chemical etching, by neutral molecules or atoms in a vacuum, with no ions, light or solvent", "equation": "(*F)(*O)(*OH)₂AlF₂ → the surface without it + AlF₃(g)", "notation": "A star marks an atom that is bound to the rest of the solid, a dot a dangling bond, and (g) one molecule or atom in the gas.", "surface": "bare amorphous Al₂O₃. The surface had already been through *Al + *O + HF(g) → *Al–F + *O–H. Then came *AlF + *O + HF(g) → *AlF–F + *O–H. Then came *AlF₂ + *O + HF(g) → *AlF₂–F + *O–H. Each earlier step gave the lowest such product that a search found, whatever its barrier.", "series": [{"series": "A surface atom desorbs with its end groups (the earlier steps: 3 × HF on one cation; what leaves with it: F₃)", "what_changes": "the surface and its site", "here": "bare amorphous Al₂O₃; Al"}, {"series": "A surface atom desorbs with its end groups (the surface: bare amorphous Al₂O₃; the earlier steps: 3 × HX on one Al; what leaves with it: X₃; the atom: Al)", "what_changes": "the halogen X", "here": "F"}], "method": {"slab": "The slab was cut from a glass that the learned potential PET-MAD-S 1.6 quenched from the melt, and that r²SCAN+rVV10 relaxed to zero stress. Its lower part is held, and carries three split water molecules. That potential placed the water, and annealed the slab, and r²SCAN+rVV10 then chose among several forms. For this record DFT relaxed all but the 52 held atoms of the slab's 105 (Al₃₆H₉O₅₇F₃), in a periodic cell of 10.36 by 10.70 Å at 90° (1.11 nm²) that is 25 Å high. The cell's sides and the held atoms' places were set beforehand, with our DFT code, another plane-wave PAW code.", "dft": "Plane-wave PAW DFT in VASP 6.6.1, with a cutoff of 500 eV, the Γ point alone, Gaussian smearing of 0.01 eV and a dipole correction. Each gas is one molecule in a box, at the same cutoff. The PAW datasets are VASP's Al, F_GW_new, H_GW and O_GW_new, whose projectors are applied in real space on slabs. Structures were converged on r²SCAN+rVV10's own forces, to 0.03 eV/Å unless a doubt says otherwise, by our optimiser, in which a learned potential only chooses the next point. Each energy is then a single point from a fresh start, with its total moment held at a whole number. Where a closed shell on a slab had orbitals that polarise easily, or a narrow gap, a start with opposed moments was tried too, and a triplet if that won, if the gap was narrow or, in r²SCAN+rVV10, if one atom had filled and empty levels close together. A molecule with a small gap was tried at other total moments. Other methods began from r²SCAN+rVV10's moments, and on a slab kept an open shell's total. The lowest state is given, and that search can miss a lower one. The values in HSE06-D3(BJ), rev-vdW-DF2 and RPBE are such single points on r²SCAN+rVV10's structures, and not those methods' own minima or saddles. RPBE has no dispersion term, so can put a state that dispersion binds, as it does a large adsorbed molecule, far too high. Short launches in RPBE start each run, seed its spins, and print the charges of r²SCAN+rVV10's orbitals, which they then hold still. Their energies and forces, of which VASP can warn, aren't used. HSE06's exact exchange is on VASP's coarser grid (PRECFOCK = Fast), which by an estimate puts about 1% of such cases off by 0.02 to 0.05 eV, or over 10% of a small value.", "search": "Paths were searched with the potential PET-MAD (PET-MAD-S 1.6, learned from r²SCAN without spin), with D3(BJ) added. From 1 choice of reacting atoms it relaxed 107 poses with the bonds half made, tried to climb from 16 of them to saddles, and drove the bonds from 10 other starts, and found 24 paths, repeats included. 6 of the lowest paths were then tried in DFT. The record gives the lowest, preferring those without side reactions. Each saddle has a negative curvature in DFT, and was followed down on both sides. A lower path, or another reaction altogether, may exist. Beside those counts, a second search from 31 new starts, with another learned potential, offered DFT two further paths. The lowest product was also sought by a second search, from new starts.", "zero_point_terms": "They are harmonic, from the vibrations of 15 atoms at and around the reacting bonds, with all the others held. DFT's are from central differences of 0.03 Å, which soften the turning of an X–H, so that a free H₂'s or HF's reads up to about 200i cm⁻¹. "}, "known_errors": ["This sort of step hasn't been checked against measurements. Where 17 saddles from the same search were set against experiments, mostly for small molecules on silicon and metals, r²SCAN+rVV10's energy from the gas was off by 0.38 eV on average (70% of their mean size), and too low in 16. These checks, and any counts of repeated searches, are from calculations in our DFT code, another code. The quickest 26 of 28 steps that were searched afresh in both codes had the same sort of outcome, though in one a search found only a part of the path. Their r²SCAN+rVV10 barriers and other energies differed by a mean 0.018 eV (under 2%), and by at most 0.05 eV but for two reaction energies (0.13 and 0.28 eV), whose searches probably found different products. The other 2 weren't compared.", "In a random 44 steps with a whole barrier, a harder search from another seed moved that by a mean 0.04 eV (3%), and lowered no highest saddle by over 0.05 eV, but in two it found only a barrier 0.3 or 0.5 eV (5 or 48%) higher. Of eight with a partial or stray path, it lowered one by 1.05 eV (75% of those barriers' mean). Of 11 with no barrier, it gave a saddle in one. ", "Energies are electronic ones, extrapolated to no smearing, with no zero-point, thermal or entropy terms and no spin–orbit coupling. They hold for this slab and coverage, and the slab's size wasn't varied for this case.", "A surface that earlier steps prepared may not be in its lowest form. "], "doubts": ["This is one patch of 1.1 nm² of one glass, whose sites differ from each other and from other patches'.", "Some of these results are doubtful; see the notes after them."], "reacting_bonds": {"mechanism_searched": "The reacting Al atom and its F₃ are drawn away from every atom that holds them. They may rest on others before they desorb.", "site_and_mechanism": "directly", "bonds_to_break": ["Al88–O61", "Al88–O71", "Al88–O82", "F100–Al80"]}, "outcome": "Two saddles were found on the path. The step's largest rise is from the surface before the step to the products apart. The group first moves to another site (Al63–F100 and O69–Al88 formed), so the saddles are those of that move, and not of its leaving.", "values": [{"quantity": "barrier, for a move to another site", "definition": "The energy of saddle 1 less that of the surface before the step. It's the path's largest rise from a minimum to a later saddle.", "eV": {"r²SCAN+rVV10": 1.75, "HSE06-D3(BJ)": 1.6, "rev-vdW-DF2": 1.78, "RPBE": 1.85}, "agreement": "The slab's 3 methods with dispersion span 0.18 eV, or 10% of r²SCAN+rVV10's value.", "zero_point_term_to_add_eV": {"r²SCAN+rVV10": -0.01}}, {"quantity": "reverse barrier, for a move to another site", "definition": "The energy of saddle 1 less that of intermediate 1. It's the largest such rise on the way back from the path's end. Each method takes its own largest such value, among the sound states that it calculated, so in RPBE it's from the path's end to saddle 1.", "eV": {"r²SCAN+rVV10": 1.18, "HSE06-D3(BJ)": 1.08, "rev-vdW-DF2": 0.97, "RPBE": 0.73}, "agreement": "The slab's 3 methods with dispersion span 0.21 eV, or 18% of r²SCAN+rVV10's value.", "zero_point_term_to_add_eV": {"r²SCAN+rVV10": -0.01}}, {"quantity": "largest rise", "definition": "Each method's own largest rise from one state to a later one, between the reactants and the products, among the states that it calculated. In r²SCAN+rVV10 it's from the surface before the step to the products apart.", "eV": {"r²SCAN+rVV10": 3.78, "HSE06-D3(BJ)": 3.53, "rev-vdW-DF2": 3.51, "RPBE": 2.75}, "agreement": "The slab's 3 methods with dispersion span 0.27 eV, or 7% of r²SCAN+rVV10's value.", "zero_point_term_to_add_eV": {"r²SCAN+rVV10": -0.05}}, {"quantity": "reaction energy", "definition": "The energy of the products apart less that of the surface before the step. It's negative where the step releases energy. The surface after is the lowest of 3 relaxed forms.", "eV": {"r²SCAN+rVV10": 3.78, "HSE06-D3(BJ)": 3.53, "rev-vdW-DF2": 3.51, "RPBE": 2.75}, "agreement": "The slab's 3 methods with dispersion agree on the sign, and span 0.27 eV, or 7% of r²SCAN+rVV10's value. RPBE, without dispersion, has the same sign as r²SCAN+rVV10.", "zero_point_term_to_add_eV": {"r²SCAN+rVV10": -0.05}}, {"quantity": "reaction energy before anything leaves, for a move to another site", "definition": "The energy of the path's end less that of the surface before the step.", "eV": {"r²SCAN+rVV10": 0.81, "HSE06-D3(BJ)": 0.69, "rev-vdW-DF2": 0.94, "RPBE": 1.12}, "agreement": "The slab's 3 methods with dispersion agree on the sign, and span 0.25 eV, or 31% of r²SCAN+rVV10's value. RPBE, without dispersion, has the same sign as r²SCAN+rVV10.", "zero_point_term_to_add_eV": {"r²SCAN+rVV10": 0.0}}, {"quantity": "desorption energy of what leaves", "definition": "The energy of the products apart less that of the path's end. It includes the surface's relaxation afterwards, and no barrier to it was searched for.", "eV": {"r²SCAN+rVV10": 2.96, "HSE06-D3(BJ)": 2.84, "rev-vdW-DF2": 2.56, "RPBE": 1.63}, "agreement": "The slab's 3 methods with dispersion agree on the sign, and span 0.40 eV, or 14% of r²SCAN+rVV10's value. RPBE, without dispersion, has the same sign as r²SCAN+rVV10.", "zero_point_term_to_add_eV": {"r²SCAN+rVV10": -0.05}}], "notes": ["A separate search over sites and conformers found no product of this equation alone that lies more than 0.05 eV below this path's.", "The first search's path had its top at +1.75 eV from the surface before the step in r²SCAN+rVV10, and a saddle at which none of the step's bonds was clearly changing. So the search was repeated from another seed. That gave a path whose saddles and end reach +3.43 eV, and whose reaction energy, with any further reactions, is +3.78 eV. It was less sound or not clearly better, so this record gives the first. The first's reaction energy is +3.77 eV."], "states": {"about": "All of these are r²SCAN+rVV10's, unless a key names another method. An atom's number is its place in the cell, and a bonded neighbour is any atom within about 1.3 times the sum of the covalent radii, which at a saddle can be a mere contact. Energies count from the surface before the step, with any arriving gas far away. An imaginary wavenumber is from DFT's curvature along a direction that the optimiser's model gave, so its size is roughly a lower limit. Stiff vibrations are the harmonic ones above 1300 cm⁻¹, of the atoms around the reacting bonds alone. A slab's gap and edges are those of the whole thin slab at its k-points, surface states and underside included, so they aren't the material's own. Where a molecule has no bound empty level, its LUMO is a state of its box. The dipole is the whole cell's, and is positive where its positive end is on top. Bader's charges are from VASP's smooth valence density, in basins that critic2 found, and in tests lay up to 0.23 e from those of our DFT code (about 6% of Si's, and 10% of H's). ", "in_order": [{"state": "the surface before the step", "is": "a minimum", "energy_eV": 0.0, "lengths_Å": {"Al88–O61": 1.87, "Al88–O71": 1.91, "Al88–O82": 2.1, "F100–Al80": 1.73}, "stiff_vibrations_per_cm": [3745, 3790], "bonded_neighbours_Å": {"O61": "Al80 1.75, Al54 1.76, Al88 1.87", "O71": "H101 0.96, Al89 1.82, Al88 1.91", "Al80": "O69 1.68, O61 1.75, O76 1.83, F100 1.73", "Al88": "F102 1.70, F104 1.78, F100 1.98, O61 1.87, O71 1.91, O82 2.10", "F100": "Al80 1.73, Al88 1.98"}, "bader_charges_e": {"O61": -1.65, "O71": -1.48, "Al80": 2.49, "O82": -1.48, "Al88": 2.54, "F100": -0.87}, "gap_eV": {"r²SCAN+rVV10": 4.5, "HSE06-D3(BJ)": 5.57}, "band_edges_from_the_vacuum_eV": {"r²SCAN+rVV10": {"highest_filled": -8.06, "lowest_empty": -3.56}, "HSE06-D3(BJ)": {"highest_filled": -8.9, "lowest_empty": -3.33}}, "dipole_e_Å": -1.01, "angles_deg": {"Al88–O71–Al89": 129}}, {"state": "the path's start", "is": "a minimum", "energy_eV": 0.0, "lengths_Å": {"Al88–O61": 1.86, "Al88–O71": 1.91, "Al88–O82": 2.1, "F100–Al80": 1.73}}, {"state": "saddle 1", "is": "a saddle", "energy_eV": 1.75, "lengths_Å": {"Al88–O61": 1.85, "Al88–O71": 2.94, "Al88–O82": 3.76, "F100–Al80": 3.25}, "stiff_vibrations_per_cm": [3721, 3867], "bonded_neighbours_Å": {"O61": "Al80 1.75, Al54 1.76, Al88 1.85", "O71": "H101 0.96, Al89 1.76", "Al80": "O69 1.68, O61 1.75, O76 1.79, O46 1.79", "Al88": "F100 1.66, F102 1.67, F104 1.70, O61 1.85", "F100": "Al88 1.66"}, "bader_charges_e": {"O61": -1.66, "O71": -1.45, "Al80": 2.46, "O82": -1.52, "Al88": 2.51, "F100": -0.86}, "gap_eV": {"r²SCAN+rVV10": 4.35, "HSE06-D3(BJ)": 5.42}, "dipole_e_Å": -0.77, "other_bonds_since_the_reactants": "O46–Al80 and Al58–O82 formed, and O46–Al54 parted"}, {"state": "intermediate 1", "is": "a minimum", "energy_eV": 0.57, "lengths_Å": {"Al88–O61": 2.11, "Al88–O71": 4.53, "Al88–O82": 4.78, "F100–Al80": 4.09}, "stiff_vibrations_per_cm": [3783, 3876], "bonded_neighbours_Å": {"O61": "Al80 1.74, Al54 1.75, Al88 2.11", "O71": "H101 0.96, Al89 1.73", "Al80": "O61 1.74, O69 1.75, O76 1.78, O46 1.79", "O82": "H103 0.96, Al73 1.73", "Al88": "F102 1.67, F100 1.83, F104 1.85, O69 1.88, O79 2.04, O61 2.11", "F100": "Al88 1.83, Al63 1.89"}, "bader_charges_e": {"O61": -1.65, "O71": -1.44, "Al80": 2.47, "O82": -1.49, "Al88": 2.54, "F100": -0.88}, "gap_eV": {"r²SCAN+rVV10": 4.43, "HSE06-D3(BJ)": 5.53}, "dipole_e_Å": -0.89, "other_bonds_since_the_reactants": "O46–Al80, Al63–F100, O69–Al88, Al75–F104 and O79–Al88 formed, and O46–Al54 parted"}, {"state": "saddle 2", "is": "a saddle", "energy_eV": 0.96, "lengths_Å": {"Al88–O61": 2.82, "Al88–O71": 4.89, "Al88–O82": 5.29, "F100–Al80": 4.21}, "stiff_vibrations_per_cm": [3498, 3878], "bonded_neighbours_Å": {"O61": "Al80 1.70, Al54 1.73", "O71": "H101 0.96, Al89 1.72", "Al80": "O61 1.70, O69 1.77, O46 1.78, O76 1.79", "Al88": "F102 1.65, F104 1.71, F100 1.75, O69 1.84", "F100": "Al88 1.75, Al63 1.91"}, "bader_charges_e": {"O61": -1.62, "O71": -1.44, "Al80": 2.47, "O82": -1.53, "Al88": 2.52, "F100": -0.88}, "gap_eV": {"r²SCAN+rVV10": 4.29, "HSE06-D3(BJ)": 5.37}, "dipole_e_Å": -0.87, "other_bonds_since_the_reactants": "O46–Al80, Al58–O82, Al63–F100 and O69–Al88 formed, and O46–Al54 parted"}, {"state": "the path's end", "is": "a minimum", "energy_eV": 0.81, "lengths_Å": {"Al88–O61": 3.23, "Al88–O71": 5.22, "Al88–O82": 5.55, "F100–Al80": 4.22}, "stiff_vibrations_per_cm": [3367, 3877], "bonded_neighbours_Å": {"O61": "Al80 1.69, Al54 1.71", "O71": "H101 0.96, Al89 1.72", "Al80": "O61 1.69, O69 1.79, O46 1.79, O76 1.79", "Al88": "F102 1.65, F104 1.67, F100 1.74, O69 1.82", "F100": "Al88 1.74, Al63 1.92"}, "bader_charges_e": {"O61": -1.61, "O71": -1.44, "Al80": 2.47, "O82": -1.53, "Al88": 2.52, "F100": -0.88}, "gap_eV": {"r²SCAN+rVV10": 4.2, "HSE06-D3(BJ)": 5.27}, "dipole_e_Å": -0.83, "other_bonds_since_the_reactants": "O46–Al80, Al58–O82, Al63–F100 and O69–Al88 formed, and O46–Al54 parted"}, {"state": "the surface after the step", "is": "a minimum", "stiff_vibrations_per_cm": [3209, 3903], "bonded_neighbours_Å": {"O61": "Al80 1.70, Al54 1.70", "O71": "H101 0.96, Al89 1.73", "Al80": "O69 1.69, O61 1.70, O76 1.82, O46 1.83"}, "bader_charges_e": {"O61": -1.61, "O71": -1.45, "Al80": 2.46, "O82": -1.53}, "gap_eV": {"r²SCAN+rVV10": 4.24, "HSE06-D3(BJ)": 5.29}, "band_edges_from_the_vacuum_eV": {"r²SCAN+rVV10": {"highest_filled": -6.79, "lowest_empty": -2.55}, "HSE06-D3(BJ)": {"highest_filled": -7.62, "lowest_empty": -2.33}}, "dipole_e_Å": -0.35, "other_bonds_since_the_reactants": "O46–Al80 and Al58–O82 formed, and O46–Al54 parted"}, {"state": "the leaving gas", "is": "a molecule of AlF₃", "bonded_neighbours_Å": {"Al88": "F102 1.63, F100 1.63, F104 1.63", "F100": "Al88 1.63"}, "bader_charges_e": {"Al88": 2.5, "F100": -0.83}, "homo_lumo_gap_eV": {"r²SCAN+rVV10": 8.14, "HSE06-D3(BJ)": 9.31}}]}, "structures": {"about": "Positions in Å of the reacting groups and the atoms that hold them, with the vacuum along +z. The minima and saddles are r²SCAN+rVV10's. The slab is periodic in its plane, so two bonded atoms may be printed a cell apart."}, "notes_on_the_results": {"doubts": ["At saddle 1 none of the step's own bonds is clearly forming or breaking: each is either well beyond a bond's length or little changed by the unstable mode, in which F102 moves most. So it's either a very loose saddle or that of another motion on the way, such as a group's turning. Values that rest on it are this path's, and a better path may lie lower."]}, "run_times": ["search for the lowest product with the learned potential PET-MAD and D3(BJ), 4 runs (101 to 105 atoms): 395 to 575 s each on 16 vCPUs (AMD EPYC, Intel Xeon).", "r²SCAN+rVV10 relaxation in VASP, with the learned potential PET-MAD choosing the steps, 13 runs (99 to 105 atoms): 166 to 625 s each on 32 vCPUs (AMD EPYC, Intel Xeon).", "r²SCAN+rVV10 single point in VASP, after a rough start in RPBE, 23 runs (99 to 105 atoms): 154 to 314 s each on 32 vCPUs (AMD EPYC, Intel Xeon).", "r²SCAN+rVV10 relaxation of a molecule in VASP, with the learned potential PET-MAD choosing the steps, 4 runs (2 to 4 atoms): 112 to 151 s each on 8 vCPUs (AMD EPYC, Intel Xeon).", "r²SCAN+rVV10 single point of a molecule in VASP, after a rough start in RPBE, 4 runs (2 to 4 atoms): 92 to 121 s each on 8 vCPUs (AMD EPYC, Intel Xeon).", "relaxations with the learned potential PET-MAD and D3(BJ) (105 atoms): 288 s on 8 vCPUs (AMD EPYC).", "search for the step's paths with the learned potential PET-MAD and D3(BJ), 2 runs (105 atoms): 3,276 to 6,019 s each on 16 vCPUs (AMD EPYC).", "starts for a second search with the learned potential PET-MAD and D3(BJ), 2 runs (105 atoms): 482 to 540 s each on 8 vCPUs (AMD EPYC).", "searches for saddles and their ends with a learned potential, and not DFT, 2 runs (105 atoms): 84 to 117 s each on one shared H100.", "single points on a second search's paths with the learned potential PET-MAD and D3(BJ), 2 runs (105 atoms): 117 to 227 s each on 4 vCPUs (AMD EPYC, Intel Xeon).", "r²SCAN+rVV10 search for saddles and their ends in VASP, with the learned potential PET-MAD choosing the steps, 2 runs (105 atoms): 13,138 to 26,937 s each on 32 vCPUs (AMD EPYC).", "first guesses at the step's saddles with the learned potential PET-MAD and D3(BJ) (105 atoms): 316 s on 16 vCPUs (AMD EPYC).", "relaxations with a learned potential, and not DFT (101 atoms): 9 s on one shared H100.", "checks of the proposed structures with the learned potential PET-MAD and D3(BJ) (105 atoms): 54 s on 8 vCPUs (AMD EPYC).", "rev-vdW-DF2 single point of a molecule in VASP, after a rough start in RPBE, 2 runs (4 atoms): 57 to 67 s each on 8 vCPUs (Intel Xeon).", "RPBE single point of a molecule in VASP, after a rough start in RPBE, 2 runs (4 atoms): 33 to 34 s each on 8 vCPUs (Intel Xeon).", "HSE06-D3(BJ) single point of a molecule in VASP, after a rough start in RPBE, 2 runs (4 atoms): 40 to 41 s each on 8 vCPUs (Intel Xeon).", "rev-vdW-DF2 single point in VASP, after a rough start in RPBE, 7 runs (101 to 105 atoms): 128 to 189 s each on 16 vCPUs (AMD EPYC, Intel Xeon).", "RPBE single point in VASP, after a rough start in RPBE, 7 runs (101 to 105 atoms): 103 to 176 s each on 16 vCPUs (AMD EPYC, Intel Xeon).", "HSE06-D3(BJ) single point in VASP, after a rough start in RPBE, 7 runs (101 to 105 atoms): 217 to 464 s each on 32 vCPUs (AMD EPYC, Intel Xeon).", "r²SCAN+rVV10 force constants by finite differences in VASP, 7 runs (101 to 105 atoms): 2,194 to 6,765 s each on 32 vCPUs (AMD EPYC, Intel Xeon).", "r²SCAN+rVV10 force constants by finite differences in VASP, 2 runs (4 atoms): 725 to 955 s each on 8 vCPUs (Intel Xeon)."]}